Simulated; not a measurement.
{"formula": "ZrPd3", "space_group": "P6_3/mmc", "property": "relaxed structure and ground state", "method": {"name": "MS2", "program": "VASP 6.6.1", "in_general": "The crystal is relaxed with density functional theory in VASP, a plane-wave PAW code, using MS2, a meta-GGA functional, with spin. DFT starts from a learned potential's guess (PET-MAD or PET-OMat) where that lies near the starting structure, and from the starting structure too where the guess goes far. A few collinear magnetic orders are tried wherever a moment survives, and the relaxation keeps the starting symmetry unless such an order lowers it. All this is at 0 K, for perfectly ordered crystals, without zero-point energy, spin–orbit coupling, a Hubbard U or long-range dispersion forces. VASP gives the energies, forces and stresses, and our own optimiser moves the atoms and the cell, with the stress corrected for the finite cutoff. In our tests, runs on one structure settled in states up to 0.17 eV per atom apart, and volumes were up to 8% too small."}, "values": {"volume_Å3_per_atom": 15.77, "density_g_per_cm3": 10.81, "formation_energy_eV_per_atom": -0.851, "band_gap_eV": 0.0, "magnetic_order": "none"}, "structure": {"cell": {"a": 5.62, "c": 9.225}, "sites": [["Zr", "2a", 0, 0, 0], ["Zr", "2c", "1/3", "2/3", 0.25], ["Pd", "6g", 0.5, 0, 0], ["Pd", "6h", 0.8299, 0.6598, 0.25]], "relaxed_in": "MS2", "starting_structure": "a measured one from the Crystallography Open Database", "before_relaxation": {"space_group": "P6_3/mmc", "cell": {"a": 5.612, "c": 9.235}, "sites": [["Zr", "2a", 0, 0, 0], ["Zr", "2c", "1/3", "2/3", 0.25], ["Pd", "6g", 0.5, 0, 0], ["Pd", "6h", 0.833, 0.666, 0.25]]}}, "measured": ["Measured at an unlisted temperature: a = 5.612 Å and c = 9.235 Å (Transactions of the Metallurgical Society of AIME 215, 976, 1959; COD 1523504). The relaxed volume is 0.2% larger. In the measured cell, the relaxed fractional coordinates put every atom within 0.03 Å of its measured place."], "notes_on_the_results": {"notes": ["Relaxed ZrPd₃: space group P6_3/mmc, 16 atoms in the primitive cell, 15.77 Å³ per atom, 10.81 g/cm³", "Neighbours: Zr1 has 12 Pd (6 at 2.81 and 6 at 2.84 Å) [cuboctahedron]. Zr2 has 12 Pd (6 at 2.81 and 6 at 2.82 Å) [anticuboctahedron]. Pd1 has 4 Zr (2 at 2.81 and 2 at 2.82 Å) and 8 Pd at 2.81 Å [cuboctahedron]. Pd2 has 8 Pd (2 at 2.75, 4 at 2.81 and 2 at 2.87 Å) and 4 Zr (2 at 2.81 and 2 at 2.84 Å) [anticuboctahedron]. The shortest Zr–Zr distance is 3.98 Å.", "Formation energy: −0.851 eV per atom, from hcp Zr (space group P6_3/mmc) and fcc Pd (space group Fm-3m, ferromagnetic in MS2, unlike the real metal).", "Magnetism: no moments. No lower state came from starting with parallel spins.", "Band gap (MS2): none, so it is a metal. Its electrons could fill whole bands, but these overlap the next by at least 1.00 eV. The density of states at the Fermi level, averaged over about 0.1 eV, is 0.19 per eV per atom."]}, "run_times": {"this_calculation": ["VASP, MS2 single point, 3 runs (16 atoms, light settings): from 11 min (32 k-points, spin-polarised) to 39 min (144 k-points, spin-polarised) on 4 vCPUs (AMD EPYC), summing to 68 min.", "VASP, MS2 single point (16 atoms, 245 k-points): 6.4 min on 16 vCPUs (AMD EPYC).", "The learned potential PET-OMat, finite-difference Hessian to precondition DFT's relaxation (16 atoms): 8 s on 4 vCPUs (AMD EPYC).", "VASP, MS2 relaxation (16 atoms, 108 k-points, 3 steps): 21 min on 16 vCPUs (AMD EPYC).", "VASP, MS2 single point with band energies (16 atoms, 245 k-points, bands at 64 k-points): 14 min on 16 vCPUs (Intel Xeon).", "Together these used 16 vCPU-hours."]}}